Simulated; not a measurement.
{"formula": "GaSe2", "space_group": "P1", "property": "band gap", "method": {"name": "HSE06, without phonons or spin–orbit coupling, but for the values that name the coupling", "program": "dft", "known_error": "In our tests on 150 semiconductors to which it gave 1 to 4 eV, HSE06 missed the measured gap by 0.3 eV on average, and was up to about 1 eV too narrow in ionic ones."}, "notes": ["HSE06's band edges were sought on its k-mesh, at points where the ground state's bands lie at or near their edges, and where its own levels pointed to a narrower gap. So a place that symmetry doesn't fix is usually taken from those bands, and is only rough.", "Coordinates of k are in the reciprocal axes of the conventional cell."], "values": {"band_gap_eV": 1.6, "gap_type": "indirect", "valence_top_at": "zone-boundary point k = (0, 0.5, 0)", "conduction_bottom_at": "near k = (0.02, 0.23, −0.08)", "least_direct_gap_eV": 1.64, "least_direct_gap_at": "near k = (0.02, 0.23, −0.08)", "band_gap_with_spin_orbit_eV": 1.58}, "structure": {"cell": {"a": 3.849, "b": 6.041, "c": 6.901, "alpha": 69.54, "beta": 87.06, "gamma": 81.91}, "sites": [["Ga", "1a", 0, 0, 0], ["Ga", "1a", 0.324, 0.582, 0.739], ["Se", "1a", 0.1234, 0.9949, 0.6667], ["Se", "1a", 0.4014, 0.4863, 0.4292], ["Se", "1a", 0.4973, 0.8919, 0.2387], ["Se", "1a", 0.8427, 0.4184, 0.9709]], "relaxed_in": "r²SCAN+rVV10", "starting_structure": "a calculated one from the Alexandria database"}, "ground_state": {"method": "r²SCAN+rVV10", "program": "dft", "energy_above_hull_meV_per_atom": 82, "band_gap_eV": 1.05, "magnetic_order": "none"}, "notes_on_the_results": {"notes": ["At their nearest, the two edges' k-points lie 0.29 Å⁻¹ apart.", "The gap with spin–orbit coupling is HSE06's, less the 0.02 eV that the coupling takes from the gap in r²SCAN on this structure."]}, "run_times": {"this_property": ["HSE06 single point with band energies (6 atoms, 112 k-points, bands at 6 k-points): 42 s on 16 vCPUs (AMD EPYC).", "r²SCAN single point, 2 runs (6 atoms): 13 s (72 k-points) and 30 s (280 k-points) on 4 vCPUs (AMD EPYC).", "r²SCAN single point with band energies, 3 runs (6 atoms, 72 k-points): from 17 s (bands at 75 k-points) to 27 s (bands at 216 k-points) on 4 vCPUs (AMD EPYC), summing to 66 s.", "r²SCAN+SOC single point with band energies (6 atoms, 72 k-points, with a search for the band edges over many further k-points): 23 s on 16 vCPUs (AMD EPYC).", "Together these used 25 vCPU-minutes.", "Of these, the runs added for a study of the band edges with spin–orbit coupling (methods run: r²SCAN, r²SCAN+SOC) used 13 vCPU-minutes.", "A calculation may also rest on runs that weren't added for it."]}}